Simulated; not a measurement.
{"formula": "CsTlGeOS2", "space_group": "C2/m", "property": "electric field gradients and quadrupole couplings", "method": {"name": "r²SCAN+rVV10", "program": "dft", "known_error": "In our tests on 74 crystals, 83 quadrupole couplings of various elements lay typically 10% from the measured ones, and within 25% four times in five, though small ones can be far off."}, "notes": ["The gradients are for atoms at rest. Vzz is the tensor's principal value of largest size. A coupling is the size of eQVzz/h, for the isotope's tabulated quadrupole moment Q (Stone, IAEA, INDC(NDS)-0833, 2021). A site's number counts its element's sites in the structure's order.", "Spin–orbit coupling is left out, which can move the gradients at and beside Tl. In our tests it moved some heavy elements' by next to nothing, and Bi's in Bi₂Se₃ by over half.", "We haven't compared a gradient at Tl with measurement, so the known error doesn't cover it.", "The remaining notes are on the crystal's structure and ground state.", "The gap in r²SCAN+rVV10 is typically 20 to 30% too narrow, by our tests.", "With spin–orbit coupling a gap in r²SCAN+rVV10 is usually too narrow, so it needn't be nearer the real one than the gap without."], "caution": "Some of these results are doubtful; see the notes after them.", "values": {"sites": {"Cs": {"Vzz_1e21_V_per_m2": 6.66, "asymmetry": 0.28, "isotope": "133Cs", "quadrupole_coupling_size_MHz": 0.552, "highest_NQR_line_MHz": 0.117}, "Tl": {"Vzz_1e21_V_per_m2": -18.0, "asymmetry": 0.09}, "Ge": {"Vzz_1e21_V_per_m2": 9.64, "asymmetry": 0.33, "isotope": "73Ge", "quadrupole_coupling_size_MHz": 45.7, "highest_NQR_line_MHz": 7.55}, "O": {"Vzz_1e21_V_per_m2": 8.99, "asymmetry": 0.98, "isotope": "17O", "quadrupole_coupling_size_MHz": 5.57, "highest_NQR_line_MHz": 1.48}, "S1": {"Vzz_1e21_V_per_m2": 14.2, "asymmetry": 0.31, "isotope": "33S", "quadrupole_coupling_size_MHz": 23.8, "highest_NQR_line_MHz": 12.1}, "S2": {"Vzz_1e21_V_per_m2": 14.1, "asymmetry": 0.15, "isotope": "33S", "quadrupole_coupling_size_MHz": 23.6, "highest_NQR_line_MHz": 11.9}}}, "structure": {"cell": {"a": 13.205, "b": 6.696, "c": 9.911, "beta": 131.3}, "sites": [["Cs", "4i", 0.2361, 0, 0.1321], ["Tl", "4i", 0.0952, 0, 0.3733], ["Ge", "4i", 0.3955, 0, 0.8247], ["O", "4g", 0, 0.3107, 0], ["S", "4i", 0.1932, 0, 0.7301], ["S", "4i", 0.4068, 0, 0.6177]], "relaxed_in": "r²SCAN+rVV10", "starting_structure": "a calculated one from the Open Quantum Materials Database"}, "ground_state": {"method": "r²SCAN+rVV10", "program": "dft", "energy_above_hull_meV_per_atom": 21, "magnetic_order": "none"}, "notes_on_the_results": {"notes": ["By Löwdin's projections, O's p orbital along the axis of Vzz holds 1.50 electrons, and the two across it 1.74 each on average. These counts move charge from anions to cations, so they compare only between sites with like neighbours, and to about 0.03 electron. In our tests such counts followed large changes of a gradient, but not always those of about 10%.", "Where the asymmetry is near 1, Vzz's sign and axis say little.", "The remaining notes are on the crystal's structure and ground state.", "The crystal's relaxation began in space group P-1 with 12 atoms in the primitive cell, and ended within 0.03 Å of the higher symmetry of space group C2/m."]}, "run_times": {"this_property": ["r²SCAN+rVV10 single point with electric field gradients (12 atoms, 140 k-points): 23 s on 16 vCPUs (Intel Xeon).", "r²SCAN+rVV10 single point (12 atoms, 140 k-points): 30 s on 16 vCPUs (Intel Xeon).", "Together these used 14 vCPU-minutes."]}}